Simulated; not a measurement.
{"formula": "Ba6IrS2Br3", "space_group": "C2/m", "property": "relaxed structure and formation energy", "method": {"name": "r²SCAN+rVV10", "program": "dft", "known_error": "On compounds with a large volume per atom in our tests, it missed measured formation enthalpies by 0.06 eV per atom and volumes by 1.7% on average. Its competing phases and elements may have used any of our builds. Put on one zero, their energies agreed within 0.13 meV per atom in nine of ten, but about one magnetic run in fifty ended in another state."}, "notes": ["A learned potential took the relaxation's first steps, and DFT finished it. No distortion of lower symmetry was looked for, except any that an order of spins or orbitals brings, so the crystal may be unstable against one.", "The values with spin–orbit coupling rest on a further run, with no atom moved and the spins started along c. All the others leave it out.", "In our tests the cohesive energies of 22 transition metals missed by 0.4 eV per atom on average, and a compound carries its elements' errors in proportion.", "A label such as Ba1 counts that element's sites, in the structure's order.", "Our list of phases has no other structure of this formula, so none was compared.", "Its gap is called direct or indirect in the zone of the magnetic cell, which is twice as large as the crystal's primitive cell and folds its bands.", "Its two gaps alone don't show whether spin–orbit coupling has inverted the bands.", "r²SCAN+rVV10 can choose the wrong magnetic order, or give one to a crystal that really has none."], "caution": "Some of these results are doubtful; see the notes after them.", "values": {"formation_energy_eV_per_atom": -1.835, "energy_above_hull_meV_per_atom": 11, "cohesive_energy_eV_per_atom": 4.46, "band_gap_eV": 0.07, "gap_is_direct": false, "least_direct_gap_eV": 0.09, "density_g_per_cm3": 5.19, "volume_Å3_per_atom": 35.22, "magnetic_order": "antiferromagnetic", "kind_of_order_is_decided_in_this_method": true, "net_moment_μB_per_formula_unit": 0.0, "formation_energy_with_spin_orbit_eV_per_atom": -1.828, "band_gap_with_spin_orbit_eV": 0.13, "dimensions_of_bonding": 3, "is_polar": false, "nearest_neighbours_Å": {"Ba–Ir": 3.0, "Ba–S": 3.16, "Ba–Br": 3.41}, "neighbours": {"Ba1": "1 Ir at 3.10 Å, 2 S at 3.16 Å and 3 Br (2 at 3.45 and 1 at 3.50 Å)", "Ba2": "1 Ir at 3.00 Å, 2 S at 3.16 and 3.19 Å and 3 Br (1 at 3.41, 1 at 3.43 and 1 at 3.50 Å)", "Ir": "6 Ba (4 at 3.00 and 2 at 3.10 Å) [octahedron]", "S": "6 Ba (4 at 3.16 and 2 at 3.19 Å)", "Br1": "6 Ba (4 at 3.41 and 2 at 3.50 Å)", "Br2": "6 Ba (2 at 3.43, 2 at 3.45 and 2 at 3.50 Å)"}, "lowest_mixture_of_other_formulas": [{"formula": "Ba3IrBr2", "space_group": "Fddd", "share_of_atoms": 0.463, "formation_energy_eV_per_atom": -1.399, "structure_is_from": "Alexandria"}, {"formula": "Ba6S5Br", "space_group": "C2/m", "share_of_atoms": 0.4, "formation_energy_eV_per_atom": -2.381, "structure_is_from": "Alexandria"}, {"formula": "BaBr2", "space_group": "Pnma", "share_of_atoms": 0.094, "formation_energy_eV_per_atom": -2.556, "structure_is_from": "the Materials Project"}, {"formula": "Ba6Ir", "space_group": "Pnma", "share_of_atoms": 0.044, "formation_energy_eV_per_atom": -0.159, "structure_is_from": "Alexandria"}], "energy_above_that_mixture_meV_per_atom": 11}, "structure": {"cell": {"a": 7.965, "b": 13.646, "c": 8.228, "beta": 109.05}, "sites": [["Ba", "4i", 0.2519, 0, 0.7814], ["Ba", "8j", 0.2285, 0.1588, 0.212], ["Ir", "2a", 0, 0, 0], ["S", "4g", 0, 0.3333, 0], ["Br", "2d", 0, 0.5, 0.5], ["Br", "4h", 0, 0.1724, 0.5]], "relaxed_in": "r²SCAN+rVV10", "before_relaxation": {"source": "a calculated one from the Alexandria database", "space_group": "C2/m", "cell": {"a": 8.043, "b": 13.905, "c": 8.41, "beta": 108.7}, "sites": [["Ba", "4i", 0.2519, 0, 0.7885], ["Ba", "8j", 0.2306, 0.1604, 0.2101], ["Ir", "2a", 0, 0, 0], ["S", "4g", 0, 0.3334, 0], ["Br", "2d", 0, 0.5, 0.5], ["Br", "4h", 0, 0.1703, 0.5]]}}, "notes_on_the_results": {"notes": ["The hull is built from a list of measured and predicted phases of these elements, in the same method. Most of those were relaxed by a learned potential and then loosely by DFT, which in a few left the potential's cell as it was. Unlike the crystal, the competing phases and elements weren't searched for opposed orders of spins that no one atom holds, which could lower some of them.", "Through its 2 S and 3 Br, each Ba shares edges with 8 Ba, and corners with 9 Ba (Ba–S/Br–Ba 79 to 180°). That count leaves out Ir.", "The formation energy is relative to bcc Ba, fcc Ir, orthorhombic S₈ and solid Br₂.", "The relaxed crystal is itself among the listed phases, one from Alexandria.", "Each spin is spread over several atoms or lies between them. The spin density's absolute value adds up to 2.04 μB per formula unit, and the moments within atomic spheres, without their signs, to 0.53. The state that counts as parallel spins has a net moment of 1.97 μB per formula unit.", "In its magnetic order, a distortion strains the crystal by up to 0.9% and shifts atoms by up to 0.07 Å, which is averaged out in the structure that is given.", "In r²SCAN+rVV10, a gap as narrow as this crystal's is often half the real one, or less."]}, "run_times": {"relaxation_and_ground_state": ["The learned potential PET-MAD, first guess at the structure, which DFT may not use (12 atoms): 12 s on 4 vCPUs (AMD EPYC).", "r²SCAN+rVV10 single point (12 atoms, 3×3×3 k-mesh, spin-polarised): 41 s on 4 vCPUs (Intel Xeon).", "r²SCAN+rVV10 single point, 10 runs: from 8 s (12 atoms, 96 k-points, spin-polarised, light settings) to 44 s (12 atoms, 84 k-points, spin-polarised, light settings) on 16 vCPUs, summing to 3.9 min.", "r²SCAN+rVV10 relaxation, 4 runs (12 atoms): from 18 s (100 k-points, 7 steps) to 61 s (100 k-points, spin-polarised, 5 steps) on 16 vCPUs (Intel Xeon), summing to 3.0 min.", "r²SCAN+rVV10 single point, 21 runs (spin-polarised, light settings): from 16 s (12 atoms, 32 k-points) to 2.9 min (24 atoms, 18 k-points) on 4 vCPUs (Intel Xeon), summing to 29 min.", "r²SCAN+rVV10 single point, 8 runs (24 atoms, spin-polarised): from 95 s (120 k-points) to 8.9 min (360 k-points) on 16 vCPUs (Intel Xeon), summing to 34 min.", "r²SCAN+rVV10 relaxation (24 atoms, 120 k-points, spin-polarised, 9 steps): 10 min on 16 vCPUs (Intel Xeon).", "r²SCAN+rVV10 single point with band energies, 2 runs (24 atoms, 120 k-points, spin-polarised): 3.5 min (bands at 29 k-points) and 6.0 min (bands at 108 k-points) on 16 vCPUs (Intel Xeon).", "r²SCAN+rVV10 single point with band energies (24 atoms, 18 k-points, bands at 12 k-points, spin-polarised): 77 s on 4 vCPUs (Intel Xeon).", "r²SCAN+rVV10+SOC single point with band energies, 2 runs (24 atoms, 18 k-points): 12 min (bands at 12 k-points) and 2.0 h (with a search for the band edges over many further k-points) on 16 vCPUs (Intel Xeon).", "Together these used 54 vCPU-hours."]}}